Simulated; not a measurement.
{"formula": "TiNb2Sn", "space_group": "P4_2/mmc", "property": "plasma frequency and Fermi velocity", "method": {"name": "r²SCAN", "program": "The DFT code and BoltzTraP2 26.3.1", "known_error": "In our tests on 28 metals, its plasma frequencies missed the measured ones by 13% in the median and were mostly too high, most of all in the magnets Fe and FeSn, at 1.7 and 2.6 times the measured."}, "notes": ["BoltzTraP2 interpolated the bands from 144 irreducible k-points. The sums over the Fermi surface are at 300 K, without spin–orbit coupling. The plasma frequency is Drude's, unscreened. All electrons are taken to have one mean free path λ, which isn't calculated. Correlations that make electrons heavier are left out.", "These are the figures of the magnetic order that is given, and can change much with that order.", "The remaining notes are on the crystal's structure and ground state.", "r²SCAN can give a metal moments that are too large, or that the real one lacks, and can choose the wrong order."], "values": {"plasma_frequency_eV": 3.39, "rms_fermi_velocity_1e5_m_per_s": 2.64, "resistivity_times_mean_free_path_1e-16_ohm_m2": 12.5, "lowest_plasma_frequency_eV": 3.35, "highest_plasma_frequency_eV": 3.48, "resistivity_times_mean_free_path_along_best_axis_1e-16_ohm_m2": 11.7, "resistivity_times_mean_free_path_along_worst_axis_1e-16_ohm_m2": 13.0, "spin_polarisation_of_current_percent": -19}, "structure": {"cell": {"a": 5.265, "c": 5.332}, "sites": [["Ti", "2e", 0, 0, 0.25], ["Nb", "4k", 0.2496, 0.5, 0.5], ["Sn", "2c", 0, 0.5, 0]], "relaxed_in": "r²SCAN", "starting_structure": "a calculated one from the Open Quantum Materials Database"}, "ground_state": {"method": "r²SCAN", "program": "dft", "energy_above_hull_meV_per_atom": 44, "magnetic_order": "ferromagnetic"}, "notes_on_the_results": {"notes": ["The plasma frequency is 3.35 eV in the ab plane and 3.48 along c, with a root mean square of 3.39.", "The resistivity times λ is 13.0 × 10⁻¹⁶ Ω m² in the ab plane and 11.7 along c, with a harmonic mean of 12.5.", "The mean plasma frequency is 2.15 eV for the majority spin and 2.62 eV for the minority spin, which add in squares. In these sums the two spins have 0.68 and 0.49 states per eV and atom, with root-mean-square velocities of 2.20 and 3.14 × 10⁵ m/s. With one relaxation time, the current's spin polarisation is 19%, in favour of the minority spin.", "The remaining notes are on the crystal's structure and ground state.", "Another structure of this formula, one from OQMD in space group Ama2, lies 6 meV per atom below the crystal."]}, "run_times": {"this_property": ["r²SCAN single point with band energies, 3 runs (8 atoms, 768 k-points, spin-polarised): from 13 s (bands at 60 k-points) to 31 s (bands at 320 k-points) on 16 vCPUs (AMD EPYC), summing to 63 s.", "BoltzTraP2, band interpolation and Boltzmann transport, 2 runs (8 atoms, 17 bands): 5 s (60 irreducible k-points) and 5 s (144 irreducible k-points) on 4 vCPUs (AMD EPYC).", "Together these used 17 vCPU-minutes."]}}